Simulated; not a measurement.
{"formula": "Pd7AgGa2", "space_group": "I4/mmm", "property": "plasma frequency and Fermi velocity", "method": {"name": "r²SCAN", "program": "The DFT code and BoltzTraP2 26.3.1", "known_error": "In our tests on 28 metals, its plasma frequencies missed the measured ones by 13% in the median and were mostly too high, most of all in the magnets Fe and FeSn, at 1.7 and 2.6 times the measured."}, "notes": ["BoltzTraP2 interpolated the bands from 918 irreducible k-points. The sums over the Fermi surface are at 300 K, without spin–orbit coupling. The plasma frequency is Drude's, unscreened. All electrons are taken to have one mean free path λ, which isn't calculated. Correlations that make electrons heavier are left out."], "values": {"plasma_frequency_eV": 4.66, "rms_fermi_velocity_1e5_m_per_s": 5.84, "resistivity_times_mean_free_path_1e-16_ohm_m2": 15.3, "lowest_plasma_frequency_eV": 4.15, "highest_plasma_frequency_eV": 4.9, "resistivity_times_mean_free_path_along_best_axis_1e-16_ohm_m2": 14.0, "resistivity_times_mean_free_path_along_worst_axis_1e-16_ohm_m2": 18.8}, "structure": {"cell": {"a": 4.068, "c": 19.34}, "sites": [["Pd", "2a", 0, 0, 0], ["Pd", "4d", 0, 0.5, 0.25], ["Pd", "8g", 0, 0.5, 0.1001], ["Ag", "2b", 0, 0, 0.5], ["Ga", "4e", 0, 0, 0.1738]], "relaxed_in": "r²SCAN", "starting_structure": "a calculated one from the Alexandria database"}, "ground_state": {"method": "r²SCAN", "program": "dft", "energy_above_hull_meV_per_atom": 82, "magnetic_order": "none"}, "notes_on_the_results": {"notes": ["The plasma frequency is 4.90 eV in the ab plane and 4.15 along c, with a root mean square of 4.66. On their own k-mesh, these sums have 0.39 states per eV and atom at the Fermi level.", "The resistivity times λ is 14.0 × 10⁻¹⁶ Ω m² in the ab plane and 18.8 along c, with a harmonic mean of 15.3."]}, "run_times": {"this_property": ["r²SCAN single point with band energies (10 atoms, 288 k-points, bands at 60 k-points): 29 s on 4 vCPUs (Intel Xeon).", "r²SCAN single point with band energies, 6 runs (10 atoms, 288 k-points): from 8 s (bands at 157 k-points) to 54 s (bands at 918 k-points) on 16 vCPUs, summing to 2.5 min.", "BoltzTraP2, band interpolation and Boltzmann transport, 4 runs (10 atoms, 6 bands): from 7 s (60 irreducible k-points) to 10 s (918 irreducible k-points) on 4 vCPUs (AMD EPYC), summing to 31 s.", "Together these used 44 vCPU-minutes."]}}